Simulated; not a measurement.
{"formula": "CaNiGe2Si", "space_group": "I4mm", "property": "orbital make-up of the electronic states", "method": {"name": "r²SCAN, with Löwdin's projections of the states", "program": "our DFT code", "known_error": "In our tests on 61 crystals, our DFT code and VASP agreed within 0.05 eV on a centre and 1 point on a share nine times in ten, but another choice of orbitals often changes a share by 10 to 60% of itself, and typically moves a centre by 0.1 eV, or by 0.3 for an early metal's d and 0.7 for a metal's p."}, "notes": ["Our DFT code projects the states on free atoms' orbitals, made orthogonal by Löwdin's method, and our own script averages over energy, so counts and shares are approximate.", "A shell's centre is the mean energy of the middle 80% of its filled states, over all its element's atoms, and its marks are the means around their 10% and 90% points. Its count includes its share of the bonds, so a formally empty shell has one too.", "Energies are from the Fermi level, and states are counted down to −12 eV, or −17 for Ge 4s, Ge 4p and Si 3p. A shell may have gaps between its marks, so its centre is a mean and needn't be a level. Weight in a distant band can pull a mark far out, and the centre too.", "Densities of states are of both spins, and are converged to about 5%, except beside narrow peaks and in dips. Those at the Fermi level are averaged over about 0.1 eV, so beside a steep edge they take in its tail.", "The rest of the states lies in shells that aren't named, such as most elements' outer s, or in no orbital, as between the atoms. Most metals' empty p shells aren't projected on, so their neighbours' counts and shares take in part of that weight.", "The empty d shell of Ca is projected on for the shares, and not for the counts.", "The d shell of Ca is wide enough to take in part of the neighbours' states, so its weight at the Fermi level can be too high."], "values": {"filled_shells": {"Ni 3d": {"electrons_per_atom": 8.9, "centre_eV": -2.44, "lower_mark_eV": -3.8, "upper_mark_eV": -1.3}, "Ge 4s": {"electrons_per_atom": 1.6, "centre_eV": -8.53, "lower_mark_eV": -11.9, "upper_mark_eV": -2.5}, "Ge 4p": {"electrons_per_atom": 2.9, "centre_eV": -3.78, "lower_mark_eV": -8.7, "upper_mark_eV": -1.0}, "Si 3p": {"electrons_per_atom": 3.0, "centre_eV": -3.55, "lower_mark_eV": -8.7, "upper_mark_eV": -0.8}}, "states_at_the_fermi_level_per_eV_per_atom": 0.32, "mean_states_per_eV_per_atom_in_ranges_from_the_fermi_level": {"−1.5 to 0 eV": 0.46, "−0.3 to 0 eV": 0.31, "0 to 0.3 eV": 0.31, "0 to 1.5 eV": 0.23}, "shares_at_the_fermi_level_percent": {"Ge 4p": 32, "Ni 3d": 22, "Si 3p": 21, "Ca 3d": 9, "Ge 4s": 7, "the rest": 9}, "states_at_the_fermi_level_per_eV_per_atom_of_its_element": {"Ca 3d": 0.14, "Ni 3d": 0.35, "Ge 4s": 0.055, "Ge 4p": 0.26, "Si 3p": 0.34}}, "structure": {"cell": {"a": 4.24, "c": 9.662}, "sites": [["Ca", "2a", 0, 0, 0], ["Ni", "2a", 0, 0, 0.358], ["Ge", "4b", 0, 0.5, 0.247], ["Si", "2a", 0, 0, 0.5875]], "relaxed_in": "r²SCAN", "starting_structure": "a calculated one from the Open Quantum Materials Database"}, "ground_state": {"method": "r²SCAN", "program": "our DFT code", "energy_above_hull_meV_per_atom": 88, "magnetic_order": "none"}, "notes_on_the_results": {"notes": ["Within 1.5 eV of the Fermi level the density of states, per eV and atom and averaged over about 0.1 eV, is highest (0.72) at the lower end of that range. Within 1.5 eV of the Fermi level it is lowest (0.16) at +0.85 eV."]}, "run_times": {"this_property": ["Our DFT code, r²SCAN single point with density of states, 2 runs (5 atoms, 9×9×9 k-mesh, 17×17×17 k-mesh for the density of states): 40 to 44 s each on 4 vCPUs (AMD EPYC).", "Of these, the runs added for the analysis of the shells (methods run: r²SCAN) used 2.7 vCPU-minutes.", "Of these, the runs added for the analysis of the Fermi level (methods run: r²SCAN) used 2.9 vCPU-minutes.", "A calculation may also rest on runs that weren't added for it."]}}